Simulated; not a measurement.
{"material": "amorphous SiO₂/largely crystalline HfO₂ with an oxide layer of 75% Al and 25% Ba", "family": "dipole layers between amorphous silica and largely crystalline hafnia", "design": {"dopant": "Ba", "codopant": "Al", "share": 75}, "added_cations_1e14_per_cm2": {"Al": 5.44, "Ba": 1.81}, "method": "Learned potentials made this structure. NEP89 quenched the two films, and PET-MAD relaxed them, and then, with every mass set to 25 u, melted the middle of the stack at 5000 K, held it at 3200 K for 4.5 ps, cooled it to 1400 K in 9 ps and then to 100 K, and relaxed it. r²SCAN at 500 eV (PAW, Γ point, dipole correction) then relaxed it for up to 12 steps, towards 0.12 eV/Å. Atoms tagged 0 stayed where the potentials put them, and those tagged 2 moved as one body. The undoped stacks' and crystalline oxides' values were calculated beforehand in the DFT code, with the same PAW files. A threshold shift is the vacuum step of a blank, which is the same stack with a layer of HfO₂, less this stack's.", "check_against_measurements": "This method missed its check: for six elements, differences between mean shifts were 0.32 V off, where 0.25 was allowed and predicting no change gives 0.44. That supports a large change's direction, and not its size. The other quantities are unchecked. Measured with Al alone, in other stacks: +40 mV for each 10¹⁴/cm² (Suarez-Segovia et al., IEEE Electron Device Letters), and +0.12 V for 0.56 nm of its oxide (Zheng et al., IEEE Transactions on Electron Devices, 2022). No measured shift was compared for Ba.", "limits": "There is no silicon channel, gate metal or fixed charge, and the layer was put at the interface by hand. The potentials have no explicit long-range electrostatics. PET-MAD's energies favour large dipoles more than r²SCAN's do, so it probably exaggerates differences between layers. The slab's free faces can set its gap. The melt's height is fixed by an assumed volume for each oxide, which the added thickness mostly repeats.", "note": "This is one small glass. Its step scatters from glass to glass by 0.6 to 1.2 V, depending on the layer, so only the mean of many is a prediction. A state's shares are as the DFT code divides it among the atoms, and another division would give other shares.", "zero_of_the_shifts": "The blank only adds HfO₂ to HfO₂, which should shift nothing, yet its vacuum step lies 0.26 ± 0.05 V from that of the stack with no layer, for an unknown cause. So the zero of these shifts is unsure by about that much, and those from the blank were mostly more negative than the measured ones.", "threshold_shift_of_all_cells_V": {"mean": -0.43, "standard_error": 0.08, "cells": 127, "mean_from_the_stack_with_no_layer": -0.165}, "r2SCAN": {"vacuum_step_hafnia_less_silica_eV": -0.288, "slab_gap_eV": 3.436, "highest_filled_state_shares": {"O": 0.94, "Si": 0.0, "Hf": 0.06, "Al": 0.0, "Ba": 0.0}, "lowest_empty_state_shares": {"O": 0.57, "Si": 0.38, "Hf": 0.0, "Al": 0.04, "Ba": 0.02}, "threshold_shift_V": -1.007, "largest_force_left_eV_per_angstrom": 0.105, "dopants": {"Al": {"effective_coordination_number": 3.83, "oxygen_bond_angstrom": 1.755, "share_of_its_oxygens_on_Si": 0.7, "share_of_its_oxygens_on_Hf": 0.3}, "Ba": {"effective_coordination_number": 4.6, "oxygen_bond_angstrom": 2.65, "share_of_its_oxygens_on_Si": 0.7, "share_of_its_oxygens_on_Hf": 0.4}}, "Si_O_Si_bridges": 37, "oxygens_on_one_Si": 21, "O_O_bonds": 0}, "structure_from_the_learned_potentials": {"cell_angstrom": [10.5, 10.5, 29.0], "elements": "O O Si O O O O Si O O O Si O O O Si O Si Si O O O O O O O Si O Si Si O O O Si O O Si O Si O Si O O O O Si O O Si O Si O O O O Si O O Si O O Si Si O O Si Si O Si Si O O O O Hf O O O O O O O O O Hf Hf O Hf Hf O O Hf O Hf O O O Hf O Hf Hf O O O O O O Hf Hf O O O Hf Hf O O Hf O Hf O O Hf O O O Hf O O O O Hf Hf O Hf O O O Hf O O O O Hf Hf Al Al Al Al O O Al O O O O O Ba O Ba O Al O O", "tags": "1000100110000110010010110010011010101111100110011111001110000100111100112212111222122212111221121121212122212211121212112222122111122211211121211111111111111111111", "positions_angstrom": [[5.235, 0.965, 9.743], [10.329, 9.98, 5.668], [3.38, 1.358, 6.371], [6.757, 5.049, 8.565], [0.953, 9.362, 10.002], [6.169, 8.656, 5.868], [4.841, 9.188, 8.05], [5.027, 0.38, 16.65], [5.499, 7.957, 15.068], [3.032, 5.545, 5.443], [8.821, 7.913, 5.744], [7.364, 7.682, 6.411], [7.902, 3.769, 6.596], [8.155, 7.22, 10.609], [2.779, 2.879, 15.937], [0.332, 0.782, 6.486], [10.494, 8.426, 7.776], [4.053, 2.124, 9.428], [10.331, 9.633, 8.865], [9.469, 2.91, 8.592], [0.338, 3.394, 11.082], [4.723, 3.605, 9.192], [4.831, 5.961, 10.4], [2.902, 2.135, 10.553], [10.488, 4.592, 6.888], [1.016, 7.548, 5.477], [9.648, 2.776, 10.169], [3.54, 8.05, 6.105], [9.413, 3.357, 7.031], [3.61, 6.32, 11.448], [0.333, 9.414, 14.285], [0.295, 0.471, 8.09], [8.614, 1.896, 10.858], [10.304, 8.426, 6.146], [2.543, 7.314, 10.663], [1.853, 0.997, 6.051], [2.273, 8.901, 10.816], [6.364, 9.126, 10.112], [2.856, 2.117, 14.522], [6.01, 5.094, 13.584], [1.193, 10.346, 13.227], [9.912, 2.078, 6.164], [6.963, 6.157, 6.108], [6.509, 4.085, 11.077], [0.777, 4.978, 9.321], [3.625, 4.202, 6.209], [1.872, 6.428, 7.608], [10.466, 6.371, 11.773], [7.706, 8.344, 9.53], [3.657, 9.578, 10.328], [5.716, 4.712, 9.819], [2.035, 0.61, 14.438], [3.558, 1.579, 7.978], [3.666, 2.724, 5.519], [3.992, 5.797, 15.102], [5.005, 9.854, 9.509], [4.378, 1.84, 14.037], [4.324, 0.111, 5.904], [2.386, 6.914, 6.125], [5.187, 4.408, 6.576], [7.48, 7.823, 8.011], [8.907, 6.707, 12.022], [4.714, 9.126, 6.449], [2.556, 3.998, 7.432], [8.716, 7.916, 13.084], [6.991, 4.29, 12.632], [4.18, 7.289, 14.418], [2.082, 9.301, 12.364], [6.7, 4.818, 6.954], [1.29, 4.928, 7.844], [8.331, 5.228, 12.474], [8.841, 9.551, 9.509], [6.408, 5.666, 23.493], [1.158, 8.42, 21.732], [2.93, 3.006, 18.06], [1.15, 5.692, 21.541], [4.649, 1.576, 17.736], [1.13, 4.491, 17.746], [6.524, 5.846, 16.597], [4.662, 8.422, 21.721], [4.66, 0.447, 21.536], [6.408, 0.416, 23.488], [2.747, 6.862, 19.158], [2.906, 5.667, 23.487], [9.911, 9.54, 22.03], [8.156, 1.703, 23.125], [2.818, 4.331, 19.884], [8.157, 6.952, 23.123], [1.129, 0.529, 19.363], [8.459, 4.635, 17.872], [2.781, 7.984, 14.822], [4.658, 1.705, 23.119], [4.657, 3.17, 21.73], [4.517, 0.2, 19.427], [6.506, 4.893, 19.709], [9.908, 8.105, 23.557], [5.647, 9.746, 17.604], [8.157, 0.538, 19.415], [6.406, 8.107, 23.544], [4.452, 5.876, 19.384], [4.658, 6.957, 23.114], [7.927, 7.624, 18.494], [6.406, 2.857, 23.554], [8.532, 10.307, 17.548], [1.154, 3.168, 21.729], [9.905, 5.663, 23.493], [8.164, 8.417, 21.732], [9.761, 8.505, 17.799], [9.903, 4.287, 22.023], [9.904, 2.855, 23.55], [5.308, 7.301, 18.457], [9.933, 4.487, 19.92], [8.403, 5.909, 19.426], [2.904, 4.288, 22.023], [9.869, 9.699, 19.819], [2.911, 8.106, 23.544], [1.826, 9.34, 15.917], [9.911, 0.414, 23.502], [9.948, 3.111, 18.08], [4.551, 4.364, 18.01], [2.905, 2.856, 23.55], [2.911, 9.539, 22.019], [8.163, 0.441, 21.545], [4.659, 5.692, 21.537], [10.213, 6.968, 19.101], [1.156, 1.703, 23.122], [2.912, 0.415, 23.486], [7.234, 2.186, 18.707], [6.308, 0.931, 15.7], [6.41, 10.072, 19.992], [6.565, 3.838, 17.818], [6.408, 4.288, 22.024], [8.154, 3.164, 21.73], [1.155, 6.954, 23.121], [3.61, 10.294, 16.197], [9.846, 1.739, 19.555], [8.155, 5.691, 21.541], [1.241, 5.692, 19.409], [8.52, 8.164, 16.058], [2.902, 9.675, 19.876], [1.153, 0.445, 21.541], [0.945, 9.873, 17.696], [6.414, 9.54, 22.019], [6.51, 7.822, 16.968], [8.219, 0.795, 16.092], [5.621, 5.173, 15.28], [1.013, 5.262, 10.98], [1.684, 2.354, 11.8], [8.456, 10.484, 14.546], [0.668, 0.942, 12.192], [5.919, 2.344, 14.611], [2.072, 2.971, 13.384], [7.051, 2.769, 13.301], [2.993, 1.638, 19.565], [5.947, 3.529, 15.85], [4.169, 7.087, 12.762], [7.385, 0.301, 12.228], [0.635, 7.751, 16.458], [1.44, 5.477, 15.276], [9.015, 2.304, 16.499], [9.09, 8.84, 14.544], [1.161, 1.978, 17.904], [2.598, 5.076, 11.698]]}, "structure_after_r2SCAN": {"cell_angstrom": [10.5, 10.5, 29.0], "elements": "O O Si O O O O Si O O O Si O O O Si O Si Si O O O O O O O Si O Si Si O O O Si O O Si O Si O Si O O O O Si O O Si O Si O O O O Si O O Si O O Si Si O O Si Si O Si Si O O O O Hf O O O O O O O O O Hf Hf O Hf Hf O O Hf O Hf O O O Hf O Hf Hf O O O O O O Hf Hf O O O Hf Hf O O Hf O Hf O O Hf O O O Hf O O O O Hf Hf O Hf O O O Hf O O O O Hf Hf Al Al Al Al O O Al O O O O O Ba O Ba O Al O O", "tags": "1000100110000110010010110010011010101111100110011111001110000100111100112212111222122212111221121121212122212211121212112222122111122211211121211111111111111111111", "positions_angstrom": [[5.289, 0.961, 9.693], [10.329, 9.98, 5.668], [3.38, 1.358, 6.371], [6.757, 5.049, 8.565], [0.987, 9.343, 9.958], [6.169, 8.656, 5.868], [4.841, 9.188, 8.05], [5.039, 0.166, 16.411], [5.537, 7.821, 14.983], [3.032, 5.545, 5.443], [8.821, 7.913, 5.744], [7.364, 7.682, 6.411], [7.902, 3.769, 6.596], [8.184, 7.119, 10.514], [2.853, 2.742, 15.769], [0.332, 0.782, 6.486], [10.494, 8.426, 7.776], [4.089, 2.111, 9.414], [10.331, 9.633, 8.865], [9.469, 2.91, 8.592], [0.368, 3.342, 11.054], [4.723, 3.605, 9.192], [4.884, 5.967, 10.323], [2.919, 2.08, 10.51], [10.488, 4.592, 6.888], [1.016, 7.548, 5.477], [9.634, 2.776, 10.166], [3.54, 8.05, 6.105], [9.413, 3.357, 7.031], [3.664, 6.319, 11.361], [0.338, 9.258, 14.116], [0.295, 0.471, 8.09], [8.6, 1.883, 10.825], [10.304, 8.426, 6.146], [2.614, 7.307, 10.556], [1.853, 0.997, 6.051], [2.318, 8.878, 10.75], [6.378, 9.081, 10.1], [2.878, 1.987, 14.367], [6.196, 5.055, 13.478], [1.171, 10.257, 13.114], [9.912, 2.078, 6.164], [6.963, 6.157, 6.108], [6.516, 3.995, 11.006], [0.787, 4.948, 9.316], [3.625, 4.202, 6.209], [1.872, 6.428, 7.608], [10.526, 6.332, 11.691], [7.722, 8.305, 9.525], [3.688, 9.611, 10.313], [5.735, 4.692, 9.798], [1.987, 0.529, 14.32], [3.558, 1.579, 7.978], [3.666, 2.724, 5.519], [4.092, 5.626, 14.904], [5.038, 9.85, 9.502], [4.378, 1.691, 13.827], [4.324, 0.111, 5.904], [2.386, 6.914, 6.125], [5.187, 4.408, 6.576], [7.48, 7.823, 8.011], [8.947, 6.572, 11.906], [4.714, 9.126, 6.449], [2.556, 3.998, 7.432], [8.69, 7.744, 12.977], [7.081, 4.159, 12.525], [4.248, 7.15, 14.299], [2.13, 9.25, 12.297], [6.7, 4.818, 6.954], [1.29, 4.928, 7.844], [8.459, 5.032, 12.261], [8.853, 9.522, 9.532], [6.476, 5.387, 23.255], [1.226, 8.141, 21.494], [3.0, 2.775, 17.883], [1.218, 5.413, 21.303], [4.66, 1.358, 17.486], [1.173, 4.256, 17.525], [6.566, 5.668, 16.482], [4.73, 8.143, 21.482], [4.729, 0.168, 21.297], [6.477, 0.137, 23.25], [2.81, 6.574, 18.794], [2.974, 5.388, 23.249], [9.979, 9.261, 21.792], [8.225, 1.424, 22.887], [2.876, 4.076, 19.659], [8.225, 6.673, 22.884], [1.195, 0.297, 19.145], [8.496, 4.373, 17.662], [2.808, 7.764, 14.672], [4.726, 1.426, 22.881], [4.725, 2.892, 21.492], [4.584, -0.062, 19.192], [6.567, 4.622, 19.486], [9.976, 7.826, 23.319], [5.65, 9.55, 17.388], [8.192, 0.288, 19.21], [6.474, 7.828, 23.306], [4.522, 5.644, 19.162], [4.726, 6.678, 22.876], [8.004, 7.393, 18.338], [6.474, 2.578, 23.316], [8.533, 10.054, 17.345], [1.222, 2.889, 21.491], [9.973, 5.384, 23.255], [8.232, 8.138, 21.494], [9.82, 8.266, 17.627], [9.972, 4.008, 21.784], [9.973, 2.576, 23.312], [5.416, 7.134, 18.39], [9.997, 4.216, 19.677], [8.459, 5.652, 19.208], [2.973, 4.009, 21.784], [9.934, 9.439, 19.582], [2.98, 7.828, 23.306], [1.839, 9.141, 15.713], [9.98, 0.136, 23.263], [10.024, 2.886, 17.88], [4.612, 4.146, 17.788], [2.974, 2.577, 23.311], [2.979, 9.26, 21.78], [8.232, 0.162, 21.306], [4.727, 5.413, 21.299], [10.276, 6.696, 18.866], [1.224, 1.424, 22.883], [2.981, 0.136, 23.248], [7.183, 1.888, 18.538], [6.319, 0.728, 15.47], [6.473, 9.778, 19.759], [6.617, 3.568, 17.633], [6.476, 4.009, 21.786], [8.223, 2.885, 21.492], [1.223, 6.675, 22.883], [3.646, 10.086, 15.907], [9.891, 1.483, 19.308], [8.224, 5.412, 21.302], [1.307, 5.444, 19.182], [8.548, 7.926, 15.902], [2.979, 9.409, 19.624], [1.222, 0.166, 21.302], [0.992, 9.659, 17.48], [6.483, 9.261, 21.781], [6.567, 7.631, 16.86], [8.213, 0.581, 15.937], [5.71, 5.017, 15.143], [1.073, 5.19, 10.966], [1.673, 2.242, 11.716], [8.495, 10.275, 14.41], [0.635, 0.842, 12.07], [5.92, 2.167, 14.432], [2.081, 2.88, 13.269], [7.078, 2.632, 13.165], [3.057, 1.38, 19.36], [5.989, 3.352, 15.651], [4.284, 7.073, 12.641], [7.486, 0.172, 12.151], [0.652, 7.552, 16.224], [1.553, 5.288, 15.128], [8.995, 2.079, 16.344], [9.122, 8.635, 14.426], [1.235, 1.75, 17.694], [2.668, 5.074, 11.65]]}, "run_times": ["melt and quench of 2 cells with the learned potential PET-MAD, 64 runs (163 atoms): 2,420 to 5,878 s each on 4 vCPUs (AMD EPYC, Intel Xeon).", "r²SCAN relaxation, 127 runs (163 atoms): 106 to 1,000 s each on 16 vCPUs (AMD EPYC, Intel Xeon).", "HSE06 single point, 4 runs (163 atoms): 404 to 1,352 s each on 16 vCPUs (AMD EPYC, Intel Xeon)."]}